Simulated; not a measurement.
{"series": "XPS lines: one dangling bond's passivants (at H124, a dangling bond on Si, backed by three Si) in a stack of HfO₂ on Si(001), by the passivant", "what_changes": "the passivant. The atom with the hole differs too, as each member says", "about": "These values are gathered from the members' own records, and the series may have further members that aren't given here. A pair of members is compared in the methods that have both. The methods disagree on it if two put it in opposite orders, each by more than any stated margin, and it's otherwise too close to tell if one is within that margin. Signs are counted likewise. A percentage is null where the mean size is within the margin. Agreement between methods doesn't show that they're right.", "quantities": [{"quantity": "the change that the defect makes in an atom's Hf 4f binding energy, in eV, with the defect in charge 0", "methods_and_checks": ["XPS binding energies by ΔSCF in VASP 6.6.1, with plane waves to 420 eV and PAW potentials, in the screened hybrid HSE06, the meta-GGA r²SCAN and the GGA PBEsol, each self-consistent. A binding energy is the total energy with one core electron taken from one atom, less the ground state's, with the atoms held. The valence electrons relax about the hole. The hole is spherical and has no spin, and the other core electrons are frozen, so there are no multiplets, spin–orbit splittings, satellites or widths. The structures were relaxed beforehand in our DFT code's HSE06. The runs have the one k-point (¼, ¼, ¼). The electron leaves the cell, and the hole's periodic images are removed by this study's own solution of Komsa and Pasquarello's model, with the layers' calculated optical permittivities. That leaves a lone hole at its nearest interface, with the thick layer on each side going on for ever, and with any layer of under 8.5 Å between them as it is. No layer has free carriers. The defect has the lowest form that a search found near its site, from starts that were built by rule or proposed by learned potentials. It's named as it was built, and its bonds show what it became. Only a few of the added and near atoms have a hole. Most near ones were picked for a bond to an added atom or for the largest change of their potential in our DFT code, so they aren't typical. Each charge has the spin that a search for lower electronic states found in our DFT code, and keeps it with the hole. Of the charges that stayed at the defect, those given are up to three that HSE06 has lowest as the Fermi level crosses the gap of Si, with the one at its top, and the neutral one of a bare O vacancy. None under −4 was tried, and those over +4 only for some impurities and added protons. The defect's own images are removed by that model too, with static permittivities, and its cell is lined up with the clean stack at the far atoms. Each binding energy is calculated as a difference from the same line in a gas. A shift uses no measured value. The valence edge of Si is its bulk's, at the layer's middle in the clean stack, in each functional's own bands, and a crystal's includes spin–orbit coupling. Its distance from this cell's last filled level is our DFT code's, with r²SCAN's for PBEsol. A measurement from the Fermi level is higher by that level's height over the edge. Against measurements, this study's HSE06 values (r²SCAN's at metals) were off on average by 0.32 eV (28.4%) in 55 shifts of atoms at interfaces or defects (with the right sign in 50 of the 51 of 0.3 eV or more), 0.33 eV (12.1%) in 16 shifts between layers (with the right sign in 16 of the 16 of 0.3 eV or more) and 0.42 eV (42% of a typical shift of 1 eV) in 38 lines counted from another element's or from a metal's Fermi level. Our marks are 25% with nine right signs in ten for each of the first two groups, and 0.5 eV for the third. By those, the first misses. Without GeO₂'s values, whose miss led us to change Ge's PAW file, the first group was 0.29 eV (26.6%) off, and the first misses. 49 more measured values have no calculated one. A measured peak's assignment to a bonding is itself often inferred, and some were measured on another shell, as Ga's and Ge's 3d. As a test of the frozen core, HSE06's shifts between gas molecules were set against all-electron ΔSCF in PySCF: Hf 4f was, on average over 3 shifts, 0.29 eV (21%) too large. Each value is one atom's, in one small model, and atoms of one bonding differ by a few tenths of an eV in a glass. The core is frozen but for the hole."], "members": [{"member": "a dangling bond on Si, backed by three Si, with Cl (built at H124), at interface 2: Hf169, bonded to the added Cl, with bonds to five O and one Cl", "HSE06": -0.24, "r²SCAN": -0.22, "PBEsol": -0.18}, {"member": "a dangling bond on Si, backed by three Si, with Sb in place of the Si (built at H124 and Si6), 0.3 Å into the Si from interface 2: Hf169, bonded to the added Sb, with bonds to five O and one Sb", "HSE06": -0.18, "r²SCAN": -0.15}], "agreement": {"margin": 0.1, "all methods": {"on_each_member's_sign": {"agree": 2, "disagree": 0}, "on_each_pair's_order": {"agree": 0, "disagree": 0, "too_close_to_tell": 1}}, "r²SCAN against HSE06": {"on_each_member's_sign": {"agree": 2, "disagree": 0}, "on_each_pair's_order": {"agree": 0, "disagree": 0, "too_close_to_tell": 1}, "mean_difference": 0.025, "mean_absolute_difference_as_percent_of_the_mean_size": 11.9, "mean_absolute_difference_in_changes_between_members_as_percent_of_their_mean_size": null}}}, {"quantity": "the change that the defect makes in an atom's O 1s binding energy, in eV, with the defect in charge 0", "methods_and_checks": ["XPS binding energies by ΔSCF in VASP 6.6.1, with plane waves to 420 eV and PAW potentials, in the screened hybrid HSE06, the meta-GGA r²SCAN and the GGA PBEsol, each self-consistent. A binding energy is the total energy with one core electron taken from one atom, less the ground state's, with the atoms held. The valence electrons relax about the hole. The hole is spherical and has no spin, and the other core electrons are frozen, so there are no multiplets, spin–orbit splittings, satellites or widths. The structures were relaxed beforehand in our DFT code's HSE06. The runs have the one k-point (¼, ¼, ¼). The electron leaves the cell, and the hole's periodic images are removed by this study's own solution of Komsa and Pasquarello's model, with the layers' calculated optical permittivities. That leaves a lone hole at its nearest interface, with the thick layer on each side going on for ever, and with any layer of under 8.5 Å between them as it is. No layer has free carriers. The defect has the lowest form that a search found near its site, from starts that were built by rule or proposed by learned potentials. It's named as it was built, and its bonds show what it became. Only a few of the added and near atoms have a hole. Most near ones were picked for a bond to an added atom or for the largest change of their potential in our DFT code, so they aren't typical. Each charge has the spin that a search for lower electronic states found in our DFT code, and keeps it with the hole. Of the charges that stayed at the defect, those given are up to three that HSE06 has lowest as the Fermi level crosses the gap of Si, with the one at its top, and the neutral one of a bare O vacancy. None under −4 was tried, and those over +4 only for some impurities and added protons. The defect's own images are removed by that model too, with static permittivities, and its cell is lined up with the clean stack at the far atoms. Each binding energy is calculated as a difference from the same line in a gas, and put on an absolute scale by the measured O 1s at 539.9 eV in H₂O (as given in Huang, J. Chem. Theory Comput., 20, 7990, 2024). A shift uses no measured value. The valence edge of Si is its bulk's, at the layer's middle in the clean stack, in each functional's own bands, and a crystal's includes spin–orbit coupling. Its distance from this cell's last filled level is our DFT code's, with r²SCAN's for PBEsol. A measurement from the Fermi level is higher by that level's height over the edge. Against measurements, this study's HSE06 values (r²SCAN's at metals) were off on average by 0.32 eV (28.4%) in 55 shifts of atoms at interfaces or defects (with the right sign in 50 of the 51 of 0.3 eV or more), 0.33 eV (12.1%) in 16 shifts between layers (with the right sign in 16 of the 16 of 0.3 eV or more) and 0.42 eV (42% of a typical shift of 1 eV) in 38 lines counted from another element's or from a metal's Fermi level. Our marks are 25% with nine right signs in ten for each of the first two groups, and 0.5 eV for the third. By those, the first misses. Without GeO₂'s values, whose miss led us to change Ge's PAW file, the first group was 0.29 eV (26.6%) off, and the first misses. 49 more measured values have no calculated one. A measured peak's assignment to a bonding is itself often inferred, and some were measured on another shell, as Ga's and Ge's 3d. Of the shifts in the first two groups, O's 12 were 0.50 eV (32.1%) off. As a test of the frozen core, HSE06's shifts between gas molecules were set against all-electron ΔSCF in PySCF: O 1s was, on average over 15 shifts, 0.02 eV (1%) off. Each value is one atom's, in one small model, and atoms of one bonding differ by a few tenths of an eV in a glass. The core is frozen but for the hole."], "members": [{"member": "a dangling bond on Si, backed by three Si, with Cl (built at H124), at interface 2: O123, 3.6 Å from the defect's centre, with bonds to one Hf and one Si", "HSE06": -0.43, "r²SCAN": -0.39, "PBEsol": -0.37}, {"member": "a dangling bond on Si, backed by three Si, with N in place of the Si (built at H124 and Si6), 1.2 Å into the Si from interface 2: O123, 4.0 Å from the defect's centre, with bonds to one Hf and one Si", "HSE06": -0.49, "r²SCAN": -0.46, "PBEsol": -0.42}, {"member": "a dangling bond on Si, backed by three Si, with Sb in place of the Si (built at H124 and Si6), 0.3 Å into the Si from interface 2: O158, 4.0 Å from the defect's centre, with bonds to four Hf", "HSE06": -0.08, "r²SCAN": -0.07, "PBEsol": -0.06}], "agreement": {"margin": 0.1, "all methods": {"on_each_member's_sign": {"agree": 2, "disagree": 0, "too_close_to_tell": 1}, "on_each_pair's_order": {"agree": 2, "disagree": 0, "too_close_to_tell": 1}}, "r²SCAN against HSE06": {"on_each_member's_sign": {"agree": 2, "disagree": 0, "too_close_to_tell": 1}, "on_each_pair's_order": {"agree": 2, "disagree": 0, "too_close_to_tell": 1}, "mean_difference": 0.0267, "mean_absolute_difference_as_percent_of_the_mean_size": 8.0, "mean_absolute_difference_in_changes_between_members_as_percent_of_their_mean_size": 7.3}, "PBEsol against HSE06": {"on_each_member's_sign": {"agree": 2, "disagree": 0, "too_close_to_tell": 1}, "on_each_pair's_order": {"agree": 2, "disagree": 0, "too_close_to_tell": 1}, "mean_difference": 0.05, "mean_absolute_difference_as_percent_of_the_mean_size": 15.0, "mean_absolute_difference_in_changes_between_members_as_percent_of_their_mean_size": 12.2}}}, {"quantity": "the change that the defect makes in an atom's Si 2p binding energy, in eV, with the defect in charge 0", "methods_and_checks": ["XPS binding energies by ΔSCF in VASP 6.6.1, with plane waves to 420 eV and PAW potentials, in the screened hybrid HSE06, the meta-GGA r²SCAN and the GGA PBEsol, each self-consistent. A binding energy is the total energy with one core electron taken from one atom, less the ground state's, with the atoms held. The valence electrons relax about the hole. The hole is spherical and has no spin, and the other core electrons are frozen, so there are no multiplets, spin–orbit splittings, satellites or widths. The structures were relaxed beforehand in our DFT code's HSE06. The runs have the one k-point (¼, ¼, ¼). The electron leaves the cell, and the hole's periodic images are removed by this study's own solution of Komsa and Pasquarello's model, with the layers' calculated optical permittivities. That leaves a lone hole at its nearest interface, with the thick layer on each side going on for ever, and with any layer of under 8.5 Å between them as it is. No layer has free carriers. The defect has the lowest form that a search found near its site, from starts that were built by rule or proposed by learned potentials. It's named as it was built, and its bonds show what it became. Only a few of the added and near atoms have a hole. Most near ones were picked for a bond to an added atom or for the largest change of their potential in our DFT code, so they aren't typical. Each charge has the spin that a search for lower electronic states found in our DFT code, and keeps it with the hole. Of the charges that stayed at the defect, those given are up to three that HSE06 has lowest as the Fermi level crosses the gap of Si, with the one at its top, and the neutral one of a bare O vacancy. None under −4 was tried, and those over +4 only for some impurities and added protons. The defect's own images are removed by that model too, with static permittivities, and its cell is lined up with the clean stack at the far atoms. Each binding energy is calculated as a difference from the same line in a gas, and put on an absolute scale by the measured Si 2p at 107.3 eV in SiH₄ (as given in Ozaki, arXiv:1607.05544, 2016). A shift uses no measured value. The valence edge of Si is its bulk's, at the layer's middle in the clean stack, in each functional's own bands, and a crystal's includes spin–orbit coupling. Its distance from this cell's last filled level is our DFT code's, with r²SCAN's for PBEsol. A measurement from the Fermi level is higher by that level's height over the edge. Against measurements, this study's HSE06 values (r²SCAN's at metals) were off on average by 0.32 eV (28.4%) in 55 shifts of atoms at interfaces or defects (with the right sign in 50 of the 51 of 0.3 eV or more), 0.33 eV (12.1%) in 16 shifts between layers (with the right sign in 16 of the 16 of 0.3 eV or more) and 0.42 eV (42% of a typical shift of 1 eV) in 38 lines counted from another element's or from a metal's Fermi level. Our marks are 25% with nine right signs in ten for each of the first two groups, and 0.5 eV for the third. By those, the first misses. Without GeO₂'s values, whose miss led us to change Ge's PAW file, the first group was 0.29 eV (26.6%) off, and the first misses. 49 more measured values have no calculated one. A measured peak's assignment to a bonding is itself often inferred, and some were measured on another shell, as Ga's and Ge's 3d. Of the shifts in the first two groups, Si's 36 were 0.20 eV (10.8%) off. As a test of the frozen core, HSE06's shifts between gas molecules were set against all-electron ΔSCF in PySCF: Si 2p was, on average over 5 shifts, 0.26 eV (12%) too large. Each value is one atom's, in one small model, and atoms of one bonding differ by a few tenths of an eV in a glass. The core is frozen but for the hole."], "members": [{"member": "a dangling bond on Si, backed by three Si, with Cl (built at H124), at interface 2: Si6, bonded to the added Cl, with bonds to three Si and one Cl", "HSE06": 0.45, "r²SCAN": 0.44, "PBEsol": 0.41}, {"member": "a dangling bond on Si, backed by three Si, with N in place of the Si (built at H124 and Si6), 1.2 Å into the Si from interface 2: Si7, bonded to the added N, with bonds to two Si, one N and one O", "HSE06": 0.63, "r²SCAN": 0.64, "PBEsol": 0.57}, {"member": "a dangling bond on Si, backed by three Si, with Sb in place of the Si (built at H124 and Si6), 0.3 Å into the Si from interface 2: Si14, bonded to the added Sb, with bonds to three Si and one Sb", "HSE06": 0.26, "r²SCAN": 0.24, "PBEsol": 0.22}], "agreement": {"margin": 0.1, "all methods": {"on_each_member's_sign": {"agree": 3, "disagree": 0}, "on_each_pair's_order": {"agree": 3, "disagree": 0}}, "r²SCAN against HSE06": {"on_each_member's_sign": {"agree": 3, "disagree": 0}, "on_each_pair's_order": {"agree": 3, "disagree": 0}, "mean_difference": -0.00667, "mean_absolute_difference_as_percent_of_the_mean_size": 3.0, "mean_absolute_difference_in_changes_between_members_as_percent_of_their_mean_size": 8.1}, "PBEsol against HSE06": {"on_each_member's_sign": {"agree": 3, "disagree": 0}, "on_each_pair's_order": {"agree": 3, "disagree": 0}, "mean_difference": -0.0467, "mean_absolute_difference_as_percent_of_the_mean_size": 10.4, "mean_absolute_difference_in_changes_between_members_as_percent_of_their_mean_size": 5.4}}}]}